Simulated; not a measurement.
{"formula": "TlTm2CuS4", "space_group": "Cmcm", "property": "effective masses", "method": {"name": "r²SCAN without spin–orbit coupling or phonons, as the bare bands' conductivity masses, averaged over each edge's carriers at 300 K", "program": "Our DFT code and BoltzTraP2 26.3.1", "known_error": "We have no test with 4f electrons in the core, and in our tests against HSE06 with spin–orbit coupling, r²SCAN's mean masses were 8% off for the electrons of 12 semiconductors and 13% off for the holes of nine, which were mostly too light."}, "notes": ["A carrier's mass is the harmonic mean over directions.", "The distance to the next band is the least at one k-point, among the states within 0.1 eV of the edge.", "Spin–orbit coupling on its heavy atoms can change the masses markedly.", "Real 4f levels, which are left out, can lie within the gap, and then take the place of a band edge.", "Coordinates of k are in the reciprocal axes of the conventional cell.", "The remaining notes are on the crystal's structure and ground state.", "Tm is calculated as trivalent, with its 4f electrons held in the core, so their moment and levels are left out. Its PAW file is pslibrary's, regenerated with an added f projector that was set by agreement with VASP.", "Tm's empty 4f level may really lie below the conduction band, and narrow the gap.", "r²SCAN puts Cu's and Ag's filled d levels too high, so such a compound's gap is typically 0.6 to 1.1 eV too narrow, and can close.", "The ground state's values with spin–orbit coupling are our DFT code's without it, plus the changes that VASP finds in r²SCAN, since our DFT code can't add it with our PAW files that hold 4f electrons in the core."], "values": {"electron_mass_mₑ": 0.63, "electron_masses_by_direction_mₑ": {"along a": 0.29, "along b": 0.86, "along c": 6.2}, "electron_density_of_states_mass_mₑ": 1.0, "effective_density_of_conduction_states_at_300_K_per_cm3": 2.5e+19, "conduction_bottom_at": "zone-boundary point k = (0, 1, 0)", "distance_to_the_next_conduction_band_eV": 0.0, "hole_mass_mₑ": 0.86, "hole_masses_by_direction_mₑ": {"along a": 0.61, "along b": 0.69, "along c": 2.5}, "hole_density_of_states_mass_mₑ": 0.98, "effective_density_of_valence_states_at_300_K_per_cm3": 2.4e+19, "valence_top_at": "Γ", "distance_to_the_next_valence_band_eV": 0.0}, "structure": {"cell": {"a": 3.9, "b": 13.386, "c": 13.608}, "sites": [["Tl", "4c", 0, 0.1078, 0.25], ["Tm", "8f", 0, 0.3662, 0.0628], ["Cu", "4c", 0, 0.8325, 0.25], ["S", "4a", 0, 0, 0], ["S", "4c", 0, 0.4274, 0.25], ["S", "8f", 0, 0.2617, 0.6079]], "relaxed_in": "r²SCAN", "starting_structure": "a calculated one from the Alexandria database"}, "ground_state": {"method": "r²SCAN", "program": "our DFT code", "energy_above_hull_meV_per_atom": 0, "magnetic_order_without_4f_moments": "none"}, "run_times": {"this_property": ["Our DFT code, r²SCAN single point with band energies, 6 runs (16 atoms, 24 k-points): from 9 s (bands at 42 k-points) to 33 s (bands at 320 k-points) on 16 vCPUs (Intel Xeon), summing to 2.0 min.", "BoltzTraP2, band interpolation and Boltzmann transport (16 atoms, 6 bands, 423 irreducible k-points): 21 s on 4 vCPUs (AMD EPYC).", "Together these used 33 vCPU-minutes."]}}